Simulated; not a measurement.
{"formula": "Sr2SnO4", "space_group": "P4_2/ncm", "property": "lattice thermal conductivity", "of": {"temperature_K": 600}, "method": {"name": "the phonons' Boltzmann equation with three-phonon, four-phonon and isotope scattering, and wave-like tunnelling between branches, on forces from r²SCAN", "program": "The DFT code, phono3py 4.13 and FourPhonon 1.3, with our own scripts for the force constants", "known_error": "In our tests near 300 K, some in PBEsol, crystals that were too anharmonic for this method or had imaginary modes came out at 0.3 to 4 times the measured value."}, "notes": ["The crystal is taken as perfectly ordered, and any mixing of its elements on one kind of site, as in a solid solution, would usually lower the conductivity, and greatly if their masses differ widely.", "An element's sites are numbered in the order in which the structure lists them.", "Wavevectors q are in the reciprocal axes of the conventional cell.", "The values leave out spin–orbit coupling.", "The remaining notes are on the crystal's structure and ground state.", "The gap in r²SCAN is typically 20 to 30% too narrow, by our tests."], "caution": "Some of these results are doubtful; see the notes after them.", "values": {"conductivity_W_per_m_K": null}, "structure": {"origin_choice": 2, "cell": {"a": 5.773, "c": 12.502}, "sites": [["Sr", "8i", 0.0116, 0.0116, 0.1468], ["Sn", "4c", 0, 0, 0.5], ["O", "4a", 0.75, 0.25, 0], ["O", "4e", 0.25, 0.25, 0.4753], ["O", "8i", 0.0364, 0.0364, 0.6628]], "relaxed_in": "r²SCAN", "starting_structure": "a calculated one from the Materials Project"}, "ground_state": {"method": "r²SCAN", "program": "dft", "energy_above_hull_meV_per_atom": 0, "magnetic_order": "none"}, "notes_on_the_results": {"notes": ["The conductivity isn't settled, since at 600 K the calculated widths of its phonons are on average 9.5% of their frequencies, and we trust this perturbation theory only up to 8%. The fitted force constants give no imaginary phonon.", "The solution itself came to 1.50 W/(m K), as a mean over directions. That and the figures below may be far off, and count as no values. In our tests, crystals that were too anharmonic mostly came out at 0.4 to 0.9 times their measured conductivities, but CuI at 4 times. The force constants were fitted to the forces in 50 randomly displaced supercells, with Born charges found by perturbation theory with r²SCAN.", "By direction, the solution came to 1.71 W/(m K) in the plane of a and b, and 1.08 along c.", "The heat capacity is 2.64 MJ/(m³ K). In displacements as large as classical thermal motion's, the cubic forces are 21% of the harmonic ones. The strongest bonds set that figure, which says little of a loosely held atom. Over all the modes, most of which carry little heat, the phonons' widths are on average 9.5% of their frequencies. Four-phonon collisions make 22% of the scattering of those that carry the heat.", "Half of the heat is carried by phonons below 85 cm⁻¹, and nine tenths below 558, in a spectrum that reaches 760 and whose widest gap runs from 423 to 491. Half is carried by free paths of over 1.3 nm, in modes that hold 3.7% of the heat capacity. Half is carried by phonons that are faster than 2.7 km/s, and half by those that live longer than 0.73 ps. These medians follow whichever modes still carry the heat, so more scattering can raise them.", "By frequency, in steps of 100 cm⁻¹ from zero, the shares of the heat are 53, 15, 10, 8, 0, 7 and 5%, with 2% above 700. By branch, counted from the lowest at each wavevector, the first 6 carry 12, 21, 10, 3, 2 and 2%, and the other 78 together 49%.", "These are the 8 modes with the largest shares of the heat on this mesh of 243 wavevectors, each with its number of equivalent wavevectors, its frequency, speed and lifetime, and their joint share: branch 2 at q = (1/9, 0, 0), ×4, 24 cm⁻¹, 3.6 km/s, 13 ps, 5.0%; branch 1 at q = (1/9, 0, 0), ×4, 21 cm⁻¹, 3.2 km/s, 12 ps, 3.7%; branch 3 at q = (1/9, 1/9, 0), ×4, 53 cm⁻¹, 5.3 km/s, 4.3 ps, 3.4%; branch 2 at q = (1/9, 0, 1/3), ×8, 37 cm⁻¹, 3.3 km/s, 3.6 ps, 2.8%; branch 2 at q = (1/9, 1/9, 0), ×4, 29 cm⁻¹, 3.3 km/s, 7.7 ps, 2.3%; branch 2 at q = (2/9, 1/9, 0), ×8, 46 cm⁻¹, 3.1 km/s, 4.8 ps, 2.2%; branch 2 at q = (1/9, 1/9, 1/3), ×8, 40 cm⁻¹, 2.8 km/s, 4.0 ps, 1.9%; branch 3 at q = (1/9, 0, 0), ×4, 33 cm⁻¹, 4.8 km/s, 2.5 ps, 1.7%. The modes nearest Γ also stand for the longer waves that the mesh misses, so their shares, and those of the lowest frequencies, depend on the mesh. The four-phonon rates are sampled at random, so the lifetime and share of a mode that is scattered mostly that way can be far off.", "It would be 20% higher without four-phonon scattering, the same with one isotope of each element, and 1% lower by relaxation times, which treat every collision as resisting the flow. Tunnelling between modes gives 44% of it, or 0.66 W/(m K), which is left out of the shares of the heat above. Our own correction for the longest sound waves, which phono3py's mesh samples poorly, gives 5% of the conductivity. In grains of 100 nm, whose walls scatter every phonon, it is 1.44 W/(m K), or 96% as much. Of the heat in those grains, tunnelling aside, half is carried below 101 cm⁻¹ and nine tenths below 563, and the lowest three branches carry 40%. With the bulk crystal's tunnelling, the conductivity within such a grain is 1.63 W/(m K) along a, 1.63 along b and 1.06 along c. Tunnelling isn't calculated again for the mean values without four-phonon scattering, with one isotope of each element and in grains, but is held at 0.66 W/(m K).", "By the fitted force constants, the lowest optical mode at Γ is 54 cm⁻¹, moving the atoms mostly perpendicular to c, with 73% of its kinetic energy on O (39% on O1 and 33% on O2) and 27% on Sr; and the lowest mode of the waves that double the cell, at Z, is 38 cm⁻¹, moving the atoms mostly perpendicular to c, with 48% of its kinetic energy on Sr, 26% on O (11% on O1) and 26% on Sn. Under 40 cm⁻¹ the fit can be off by tens of cm⁻¹, and can hide a weak instability.", "At 600 K its phonons are strongly damped. Heat then also shifts their frequencies, which is left out, and can change the value by a third or more.", "A separate calculation of its harmonic spectrum, by frozen waves, found no imaginary mode at its own wavevectors.", "The remaining notes are on the crystal's structure and ground state.", "The crystal's relaxation began in space group Pccn with 28 atoms in the primitive cell, and ended within 0.03 Å of the higher symmetry of space group P4_2/ncm."]}, "run_times": {"this_property": ["Drawing of randomly displaced supercells: 2 s on 4 vCPUs (AMD EPYC).", "r²SCAN single point, 48 runs: from 8 s (112 atoms, 2 k-points) to 44 s (140 atoms, 6 k-points) on 16 vCPUs (AMD EPYC), summing to 14 min.", "r²SCAN single point, 6 runs (84 atoms, 2 k-points): 16 to 20 s each on 4 vCPUs (AMD EPYC), summing to 1.8 min.", "r²SCAN DFPT permittivity and Born charges with their ground state (28 atoms, 24 k-points, further k-points of its own for the field's response): 42 s on 16 vCPUs (AMD EPYC).", "phono3py and FourPhonon, phonon Boltzmann transport with three-phonon scattering and randomly sampled four-phonon processes, after a fit of force constants to given forces (28 atoms, 243 three-phonon q-points): 4.8 min on 16 vCPUs (AMD EPYC).", "Together these used 5.5 vCPU-hours."]}}